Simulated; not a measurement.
{"formula": "Pd3RhTe8", "space_group": "C2/m", "property": "one free layer's structure and bands, and the energy to peel it off the crystal", "method": {"name": "r²SCAN+rVV10", "program": "dft", "known_error": "In our tests its exfoliation energies lay within the wide scatter of measurements for three crystals and 35% under the one measurement for a fourth, and of gapless layers only graphene has been compared, whose work function it put 0.3 eV too low."}, "notes": ["Energies are for each Å² that the layer has in the crystal.", "The layer's values leave out spin–orbit coupling.", "The shortest contact between the crystal's layers is Te–Te.", "The layer was relaxed with about 14 Å of vacuum between its images, keeping its symmetry, and wasn't tested for distortions or unstable vibrations. Its cell is converged to about 0.3% by its stress, with any steps made between relaxations in fixed cells.", "The space group and the ground state are the bulk crystal's, as are the sizes of the errors in the later notes, though their warnings about the method hold for the layer too."], "values": {"exfoliation_energy_meV_per_Å2": 39.9, "exfoliation_energy_meV_per_atom": 187, "layer_band_gap_eV": 0.0, "layer_states_at_fermi_level_per_eV_per_atom": 0.2, "layer_work_function_eV": 4.98, "layer_magnetic_order": "none", "layer_thickness_between_outermost_nuclei_Å": 2.9, "layer_strain_when_freed_percent": {"least": -3.6, "greatest": -3.5}, "layer_spacing_in_the_crystal_Å": 5.21, "shortest_contact_between_layers_Å": 3.32}, "structure": {"free_layer": {"layer_group_in_its_standard_setting": "p-3m1", "cell": {"a": 7.771, "b": 7.771, "gamma": 120.0}, "columns": ["element", "x", "y", "height_Å"], "atoms": [["Pd", 0.0, 0.5, 0.0], ["Pd", 0.5, 0.0, 0.0], ["Pd", 0.5, 0.5, 0.0], ["Rh", 0.0, 0.0, 0.0], ["Te", 0.3284, 0.1642, -1.45], ["Te", 0.8358, 0.1642, -1.45], ["Te", 0.8358, 0.6716, -1.45], ["Te", 0.3333, 0.6667, -1.441], ["Te", 0.6667, 0.3333, 1.441], ["Te", 0.1642, 0.3284, 1.45], ["Te", 0.1642, 0.8358, 1.45], ["Te", 0.6716, 0.8358, 1.45]], "relaxed_in": "r²SCAN+rVV10"}, "bulk_crystal": {"cell": {"a": 10.423, "b": 8.062, "c": 8.729, "beta": 126.95}, "sites": [["Pd", "2a", 0, 0, 0], ["Pd", "4f", 0.25, 0.25, 0.5], ["Rh", "2b", 0, 0.5, 0], ["Te", "4i", 0.2081, 0, 0.6707], ["Te", "4i", 0.2973, 0, 0.3338], ["Te", "8j", 0.0514, 0.2553, 0.8399]], "relaxed_in": "r²SCAN+rVV10", "starting_structure": "a calculated one from the Alexandria database"}}, "ground_state": {"method": "r²SCAN+rVV10", "program": "dft", "energy_above_hull_meV_per_atom": 1, "magnetic_order": "none"}, "run_times": {"this_property": ["r²SCAN+rVV10 single point, 16 runs (12 atoms): from 13 s (49 k-points, cell with vacuum) to 56 s (637 k-points) on 16 vCPUs (AMD EPYC), summing to 11 min.", "r²SCAN+rVV10 single point (12 atoms, 49 k-points, cell with vacuum): 18 s on 4 vCPUs (AMD EPYC).", "r²SCAN+rVV10 relaxation in a fixed cell, 7 runs (12 atoms, 49 k-points, cell with vacuum): from 17 s (4 steps) to 22 s (6 steps) on 16 vCPUs (AMD EPYC), summing to 2.2 min.", "r²SCAN+rVV10 single point with band energies (12 atoms, 49 k-points, bands at 51 k-points, cell with vacuum): 25 s on 16 vCPUs (AMD EPYC).", "Together these used 3.6 vCPU-hours."]}}